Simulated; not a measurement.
{"formula": "BaMgZnSn2", "space_group": "I-4m2", "property": "orbital make-up of the electronic states", "method": {"name": "r²SCAN, with Löwdin's projections of the states", "program": "our DFT code", "known_error": "In our tests on 61 crystals, our DFT code and VASP agreed within 0.05 eV on a centre and 1 point on a share nine times in ten, but another choice of orbitals often changes a share by 10 to 60% of itself, and typically moves a centre by 0.1 eV, or by 0.3 for an early metal's d and 0.7 for a metal's p."}, "notes": ["Our DFT code projects the states on free atoms' orbitals, made orthogonal by Löwdin's method, and our own script averages over energy, so counts and shares are approximate.", "A shell's centre is the mean energy of the middle 80% of its filled states, over all its element's atoms, and its marks are the means around their 10% and 90% points. Its count includes its share of the bonds, so a formally empty shell has one too.", "In our tests against measurement (in arXiv:1505.05245 and arXiv:2007.11150), r²SCAN put the d states of Zn and Cd 1.6 to 3.2 eV too high.", "Energies are from the Fermi level, and states are counted down to −17 eV. A shell may have gaps between its marks, so its centre is a mean and needn't be a level. Weight in a distant band can pull a mark far out, and the centre too.", "Densities of states are of both spins, and are converged to about 5%, except beside narrow peaks and in dips. Those at the Fermi level are averaged over about 0.1 eV, so beside a steep edge they take in its tail.", "The rest of the states lies in shells that aren't named, such as most elements' outer s, or in no orbital, as between the atoms. Most metals' empty p shells aren't projected on, so their neighbours' counts and shares take in part of that weight.", "The empty d shell of Ba is projected on for the shares, and not for the counts.", "The d shell of Ba is wide enough to take in part of the neighbours' states, so its weight at the Fermi level can be too high.", "These states are calculated without spin–orbit coupling, which would split Ba 5p and Sn 5p."], "structure": {"cell": {"a": 4.83, "c": 11.871}, "sites": [["Ba", "2a", 0, 0, 0], ["Mg", "2c", 0, 0.5, 0.25], ["Zn", "2d", 0, 0.5, 0.75], ["Sn", "4e", 0, 0, 0.3776]], "relaxed_in": "r²SCAN", "starting_structure": "a calculated one from the Alexandria database"}, "values": {"filled_shells": {"Ba 5p": {"electrons_per_atom": 6.0, "centre_eV": -14.29, "lower_mark_eV": -14.4, "upper_mark_eV": -14.1}, "Zn 3d": {"electrons_per_atom": 10.0, "centre_eV": -7.72, "lower_mark_eV": -8.0, "upper_mark_eV": -7.5}, "Sn 5s": {"electrons_per_atom": 1.6, "centre_eV": -7.75, "lower_mark_eV": -9.2, "upper_mark_eV": -3.8}, "Sn 5p": {"electrons_per_atom": 3.9, "centre_eV": -2.55, "lower_mark_eV": -5.7, "upper_mark_eV": -0.9}}, "states_at_the_fermi_level_per_eV_per_atom": 0.18, "mean_states_per_eV_per_atom_in_ranges_from_the_fermi_level": {"−1.5 to 0 eV": 0.3, "−0.3 to 0 eV": 0.18, "0 to 0.3 eV": 0.28, "0 to 1.5 eV": 0.38}, "shares_at_the_fermi_level_percent": {"Sn 5p": 47, "Ba 5d": 23, "Sn 5s": 5, "Zn 3d": 1, "the rest": 24}, "states_at_the_fermi_level_per_eV_per_atom_of_its_element": {"Ba 5d": 0.21, "Zn 3d": 0.005, "Sn 5s": 0.022, "Sn 5p": 0.21}}, "ground_state": {"method": "r²SCAN", "program": "our DFT code", "energy_above_hull_meV_per_atom": 46, "magnetic_order": "none"}, "notes_on_the_results": {"notes": ["Within 1.5 eV of the Fermi level the density of states, per eV and atom and averaged over about 0.1 eV, is highest (0.60) at +0.35 eV. Within 1.5 eV of the Fermi level it is lowest (0.17) at −0.35 eV.", "The remaining notes are on the crystal's structure and ground state.", "The crystal lies 46 meV per atom above another structure of this formula, one from our own calculations in space group P4/nmm."]}, "run_times": {"this_property": ["Our DFT code, r²SCAN single point with density of states, 2 runs (5 atoms, 8×8×8 k-mesh, 15×15×15 k-mesh for the density of states): 68 to 69 s each on 4 vCPUs (AMD EPYC).", "Of these, the runs added for the analysis of the shells (methods run: r²SCAN) used 4.6 vCPU-minutes.", "Of these, the runs added for the analysis of the Fermi level (methods run: r²SCAN) used 4.5 vCPU-minutes.", "A calculation may also rest on runs that weren't added for it."]}}